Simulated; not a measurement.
{"formula": "Bi4Te2O9Br2", "space_group": "P4mm", "property": "effective masses", "method": {"name": "r²SCAN+rVV10 without spin–orbit coupling or phonons, as the bare bands' conductivity masses, averaged over each edge's carriers at 300 K", "program": "The DFT code and BoltzTraP2 26.3.1", "known_error": "Without spin–orbit coupling, masses in compounds of Tl, Pb, Bi, Po or At can be far off, and in our tests on two lead chalcogenides were about four times the measured ones or more."}, "notes": ["A carrier's mass is the harmonic mean over directions.", "The distance to the next band is the least at one k-point, among the states within 0.1 eV of the edge.", "Spin–orbit coupling on its heavy atoms can change the masses markedly.", "The remaining notes are on the crystal's structure and ground state.", "Without spin–orbit coupling, a wide gap in r²SCAN+rVV10 of an oxide of Bi is typically within about 10% of the measured edge of absorption.", "With spin–orbit coupling a gap in r²SCAN+rVV10 is usually too narrow, so it needn't be nearer the real one than the gap without."], "caution": "The crystal's structure or ground state is in some doubt; see the notes after the results.", "structure": {"cell": {"a": 5.498, "c": 9.34}, "sites": [["Bi", "1a", 0, 0, 0], ["Bi", "1b", 0.5, 0.5, 0.0147], ["Bi", "2c", 0.5, 0, 0.7402], ["Te", "1a", 0, 0, 0.4912], ["Te", "1b", 0.5, 0.5, 0.442], ["Br", "2c", 0.5, 0, 0.2028], ["O", "1a", 0, 0, 0.6902], ["O", "4d", 0.257, 0.257, 0.8843], ["O", "4d", 0.2697, 0.2697, 0.5369]], "relaxed_in": "r²SCAN+rVV10", "starting_structure": "a calculated one from the Materials Project"}, "values": {"electron_mass_mₑ": 0.32, "electron_masses_by_direction_mₑ": {"in the ab plane": 0.3, "along c": 0.37}, "electron_density_of_states_mass_mₑ": 0.32, "effective_density_of_conduction_states_at_300_K_per_cm3": 4.5e+18, "conduction_bottom_at": "Γ", "distance_to_the_next_conduction_band_eV": 1.28, "hole_mass_mₑ": 1.4, "hole_masses_by_direction_mₑ": {"in the ab plane": 1.1, "along c": 3.2}, "hole_density_of_states_mass_mₑ": 1.4, "effective_density_of_valence_states_at_300_K_per_cm3": 4.3e+19, "valence_top_at": "A", "distance_to_the_next_valence_band_eV": 0.07}, "ground_state": {"method": "r²SCAN+rVV10", "program": "dft", "energy_above_hull_meV_per_atom": 31, "magnetic_order": "none"}, "notes_on_the_results": {"notes": ["The remaining notes are on the crystal's structure and ground state.", "Learned potentials relaxed some other structures of this formula and put them higher, and DFT didn't calculate them, so one may still be lower."]}, "run_times": {"this_property": ["r²SCAN+rVV10 single point with band energies, 6 runs (17 atoms, 36 k-points): from 10 s (bands at 30 k-points) to 56 s (bands at 320 k-points) on 16 vCPUs (Intel Xeon), summing to 3.6 min.", "BoltzTraP2, band interpolation and Boltzmann transport (17 atoms, 4 bands, 426 irreducible k-points): 11 s on 4 vCPUs (AMD EPYC).", "Together these used 58 vCPU-minutes."]}}